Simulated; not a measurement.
{"material": "amorphous Ga₂O₃", "defect": "La in place of Ga", "method": "These results are calculated by density functional theory, in the hybrid HSE06 unless a key names another functional. The film is modelled by 6 periodic cells, with no surface, which were chosen from 8 for a low energy and a wide gap. First the learned potential PET-MAD-S 1.6 quenched them from the melt at about 50 K/ps, with springs to keep hot anions from pairing. r²SCAN then aged each by keeping whichever of over 100 local disturbances lowered it, and r²SCAN+rVV10 relaxed it to zero stress. Plain r²SCAN then relaxed its atoms once more. Each site is a random Ga atom of a cell. The film only relaxes about the defect, and isn't melted or annealed with it, so an impurity that was there during growth may be bonded otherwise. Our plane-wave PAW DFT code relaxed each charge at fixed volume and spin, first in r²SCAN (500 eV) from distorted starts and from the neighbouring charges' structures, and then in HSE06 (450 eV) from the best of those, at the k-point (¼, ¼, ¼), with Γ too for the band edges. Spin–orbit coupling and zero-point motion are left out. Charged cells have Kumagai and Oba's correction, and vertical levels that of Gake et al., both in our own code, with the film's dielectric constants from perturbation theory in r²SCAN, at Γ in one to three of its cells.", "known_error": "In our tests, mostly on vacancies, H and main-group guests in oxides and nitrides, a site's thermodynamic level in HSE06 moved by 0.05 eV in VASP at the same structures (root mean square), by 0.2 in a cell four times as large, and by 0.2 with 60% more starts, which moved a mean of six sites by 0.1. Most hardly moved, and a few by 1 eV or more. Those starts moved HSE06's vertical levels by 0.4 eV, and formation energies in both HSE06 and r²SCAN by 0.2, apart from two sites in Si₃N₄. Where we compared them, HSE06's gaps of such cells lay from about 1.5 eV under measured ones (SiO₂ and AlN) to about 1 over (Nb₂O₅), so whether a level near an edge is in a real film's gap isn't settled.", "check_against_measurements": "In HSE06, eleven vertical levels in amorphous oxides were 0.9 eV from measured absorption, photoemission and detrapping energies (root mean square), which misses our bar of 0.6, though an absorption also has the attraction that these leave out. The error in a change was 1.2 eV, against 2.1 for predicting none. HSE06's thermodynamic levels in two silicate glasses failed against redox potentials in melts: under 80% of pairs were in order, and changes were worse than predicting none. A melt compensates each charge and these cells don't, and the errors follow the defect's charge, by about 1 eV for each unit.", "definitions": "A level is the Fermi level at which two relaxed charges are equal in energy, whatever barrier lies between them. A vertical level keeps the atoms of its first charge, and has no attraction between electron and hole. Each method's edges are its own highest filled and lowest empty levels of the same cell with nothing added. They can be tail states, and they and the film's own traps can lie on the miscoordinated atoms that a fast quench leaves. U is the level at which a charge gains an electron less that at which it loses one. It is given only at sites where every carrier is on or beside the defect, and the spin on the La changes in both steps with no bond between anions made or broken, so its mean needn't be the difference of the mean levels. A carrier counts as spread if under about half of it lies in a sphere of 15 atoms' volume. So small a cell can't hold a shallow, hydrogen-like state. A state with no unpaired electron is spin-restricted. Each method has its own state of each charge, which is the lowest that it found, except that one with a spread carrier has to be 0.7 eV lower to count, and one with a carrier trapped elsewhere 0.5 eV. Charges that weren't tried can be lower, as the film itself can trap further carriers. A bond is any contact within 0.45 Å of the covalent radii's sum that no third atom bridges at over 80°. Formation energies have the Fermi level at the method's own valence edge, and exchange atoms with double hcp La and α-Ga. They leave out what the glass itself gained, where undoing the defect shows a gain. If the La held all the change, its formal valence would be the charge plus 3. An atom's spin or share is that in its Voronoi cell.", "charges_tried": ["+1", "0", "−1"], "site": "4 of 6", "place_angstrom": [9.15, 9.82, 6.56], "bonds_of_the_Ga_that_was_there_in_r2scan": "O at 1.86, O at 1.86, O at 1.89, O at 1.91 Å", "the_host_cells_atoms_by_number_of_bonds_in_r2scan": {"Ga": {"4": 15, "5": 23, "6": 4}, "O": {"3": 53, "4": 10}}, "structure_before_relaxing_made_from_the_r2scan_host": {"lattice_angstrom": [[10.569, -0.073, -0.268], [-0.071, 10.594, 0.08], [-0.266, 0.076, 10.57]], "positions_angstrom": {"Ga1": [5.75, 8.42, 4.75], "Ga2": [0.6, 3.63, 4.98], "Ga3": [1.84, 9.27, 3.07], "Ga4": [3.6, 7.51, 6.93], "Ga5": [6.19, 9.57, 7.2], "Ga6": [1.08, 9.78, 0.24], "Ga7": [9.38, 9.26, 2.07], "Ga8": [5.06, 2.81, 3.34], "Ga9": [3.12, 1.49, 0.92], "Ga10": [7.86, 6.61, 6.37], "Ga11": [5.91, 2.19, 6.37], "Ga12": [7.28, 0.48, 4.23], "Ga13": [10.01, 6.97, 4.43], "Ga14": [1.47, 3.83, 9.96], "Ga15": [7.93, 7.07, 0.19], "Ga16": [7.8, 3.69, 4.24], "Ga17": [5.35, 0.47, 9.79], "Ga18": [3.54, 5.74, 9.87], "Ga19": [9.54, 4.31, 1.7], "Ga20": [6.12, 4.52, 1.06], "Ga21": [9.98, 2.07, 9.99], "Ga22": [0.94, 1.61, 7.55], "Ga23": [0.95, 8.21, 8.66], "Ga24": [3.84, 2.69, 8.31], "Ga25": [8.58, 10.05, 9.67], "Ga26": [7.16, 2.46, 9.34], "Ga27": [0.76, 6.53, 0.89], "Ga28": [4.34, 7.13, 2.34], "Ga29": [9.33, 5.62, 9.03], "Ga30": [4.71, 10.16, 2.38], "Ga31": [2.49, 4.43, 2.23], "Ga32": [7.83, 1.65, 1.48], "Ga33": [2.11, 6.01, 4.49], "Ga34": [7.45, 6.41, 3.06], "Ga35": [10.12, 1.03, 3.78], "Ga36": [4.97, 4.96, 5.73], "Ga37": [6.31, 5.44, 8.51], "Ga38": [8.95, 3.47, 7.28], "Ga39": [2.84, 1.27, 5.24], "Ga40": [1.12, 9.18, 5.79], "Ga41": [4.0, 8.6, 9.93], "O42": [0.43, -0.04, 6.88], "O43": [8.92, 7.64, 2.99], "O44": [-0.41, 0.32, 0.46], "O45": [7.54, 6.81, 8.97], "O46": [5.89, 4.25, 4.35], "O47": [6.12, 6.02, 6.78], "O48": [4.56, 4.07, 2.01], "O49": [2.29, 5.37, 0.38], "O50": [9.59, 3.0, 3.75], "O51": [5.73, 6.98, 3.63], "O52": [3.86, 1.63, 9.93], "O53": [7.19, 0.71, 10.33], "O54": [4.38, 1.34, 2.3], "O55": [2.17, 10.56, 1.52], "O56": [2.04, 2.95, 1.13], "O57": [0.43, 5.53, 5.16], "O58": [4.7, 8.76, 6.19], "O59": [2.31, 4.08, 4.12], "O60": [7.86, 4.58, 2.51], "O61": [4.3, 7.1, 0.54], "O62": [6.68, 6.37, 1.3], "O63": [6.91, 2.1, 3.29], "O64": [10.26, 9.3, 9.02], "O65": [3.53, 6.12, 5.72], "O66": [3.68, 8.76, 2.95], "O67": [2.22, 9.07, 9.74], "O68": [0.75, 8.31, 1.51], "O69": [6.37, 0.44, 5.93], "O70": [5.17, 9.58, 8.74], "O71": [8.52, 0.3, 2.54], "O72": [7.92, 9.82, 7.95], "O73": [8.43, 8.77, 0.51], "O74": [5.74, 1.76, 8.3], "O75": [0.14, 10.06, 3.44], "O76": [9.33, 5.82, 0.39], "O77": [2.75, 1.69, 7.1], "O78": [1.07, 1.89, 9.39], "O79": [8.8, 1.91, 8.52], "O80": [5.22, 4.94, 9.88], "O81": [4.89, 3.67, 7.04], "O82": [0.3, 6.75, 9.53], "O83": [6.77, 2.88, 0.52], "O84": [4.49, 2.01, 4.93], "O85": [3.97, 7.07, 8.64], "O86": [7.25, 8.35, 5.93], "O87": [0.05, 3.09, 6.8], "O88": [1.87, 8.08, 7.09], "O89": [2.86, 4.19, 8.85], "O90": [5.04, 9.78, 0.63], "O91": [2.44, 10.11, 4.85], "O92": [8.91, 0.4, 5.08], "O93": [0.57, 5.19, 2.26], "O94": [6.11, 9.78, 3.55], "O95": [9.38, 2.64, 0.97], "O96": [9.92, 8.24, 5.85], "O97": [7.6, 4.12, 8.68], "O98": [9.11, 5.48, 7.18], "O99": [8.26, 5.86, 4.7], "O100": [1.15, 1.82, 4.69], "O101": [10.25, 3.99, 9.39], "O102": [7.62, 3.04, 6.01], "O103": [1.25, 7.81, 4.33], "O104": [2.91, 6.18, 2.83], "La105": [9.15, 9.82, 6.56]}}, "gap_in_hse06_ev": 3.67, "gap_in_r2scan_ev": 2.52, "levels": [{"charges": "+1/0", "above_valence_edge_in_hse06_ev": 0.57, "below_conduction_edge_in_hse06_ev": 3.1, "above_valence_edge_in_r2scan_ev": -0.1, "notes_on_hse06": ["Here the spin changes on the atoms beside the La, and hardly on the La itself."]}, {"charges": "0/−1", "above_valence_edge_in_hse06_ev": null, "below_conduction_edge_in_hse06_ev": null, "notes_on_hse06": ["Here there is no value, as a carrier is spread over the cell at charge −1."]}], "vertical_levels": [{"from_charge": "+1", "to_charge": "0", "above_valence_edge_in_hse06_ev": 2.24, "below_conduction_edge_in_hse06_ev": 1.44}], "states_in_hse06": [{"charge": "+1", "unpaired_electrons": 1, "carriers": "on or beside the defect", "lowest_of_the_charges_tried_at_fermi_levels": "below 0.57 eV", "formation_energy_in_r2scan_ev": -3.83, "correction_included_in_hse06_ev": 0.38, "bonds_of_the_added_La": "O at 2.26, O at 2.33, O at 2.36, O at 2.46, O at 2.48, O at 2.52, O at 2.67, O at 2.83 Å", "atoms_with_most_spin": [{"atom": "O96", "spin": 0.69, "from_the_added_atom_angstrom": 2.5, "bonds": "Ga at 1.92, Ga at 2.08, La at 2.52 Å"}, {"atom": "O86", "spin": 0.27, "from_the_added_atom_angstrom": 2.5, "bonds": "Ga at 1.86, Ga at 1.93, La at 2.48 Å"}], "other_minima": [{"uncorrected_energy_over_this_in_hse06_ev": -0.39, "unpaired_electrons": 1, "carriers": "some trapped elsewhere in the film"}, {"uncorrected_energy_over_this_in_hse06_ev": 0.46, "unpaired_electrons": 1, "carriers": "some trapped elsewhere in the film"}], "unpaired_electrons_tried_in_either_method": [1], "starts": {"HSE06": 3, "r²SCAN": 10}, "largest_force_ev_per_angstrom": 0.023, "relaxed_positions_of_atoms_that_moved_over_0.15_angstrom": {"Ga1": [5.91, 8.42, 4.84], "Ga3": [1.76, 9.25, 2.93], "Ga5": [5.76, 9.83, 7.44], "Ga6": [0.9, 9.76, 0.2], "Ga10": [8.04, 6.49, 6.32], "Ga15": [7.96, 6.92, 0.2], "Ga17": [5.16, 0.55, 9.91], "Ga19": [9.6, 4.19, 1.78], "Ga22": [1.09, 1.61, 7.53], "Ga25": [8.26, 9.96, 9.89], "Ga30": [4.62, 10.19, 2.5], "Ga35": [10.25, 1.13, 3.7], "Ga39": [2.96, 1.37, 5.21], "Ga40": [1.46, 9.33, 5.75], "Ga41": [3.8, 8.66, 10.03], "O42": [0.69, -0.04, 6.77], "O44": [-0.56, 0.24, 0.4], "O45": [7.63, 6.61, 9.01], "O50": [9.71, 3.08, 3.63], "O52": [3.83, 1.82, 10.04], "O53": [7.03, 0.72, 10.39], "O54": [4.24, 1.37, 2.41], "O58": [4.82, 8.68, 6.3], "O64": [10.04, 9.27, 8.89], "O67": [2.0, 9.03, 9.77], "O69": [6.57, 0.42, 6.09], "O70": [4.51, 9.88, 8.75], "O71": [8.33, 0.18, 2.44], "O72": [7.26, 9.5, 8.44], "O73": [8.36, 8.62, 0.65], "O77": [2.87, 1.82, 7.07], "O79": [8.75, 1.72, 8.43], "O81": [5.02, 3.78, 7.1], "O84": [4.66, 2.04, 4.98], "O86": [7.51, 8.27, 5.78], "O90": [4.92, 9.82, 0.72], "O91": [2.68, 10.22, 4.78], "O92": [8.95, 0.67, 4.89], "O94": [5.97, 9.87, 3.72], "O96": [9.64, 7.78, 6.0], "O97": [7.61, 3.98, 8.62], "O98": [9.19, 5.32, 7.18], "O99": [8.32, 5.68, 4.65], "O103": [1.21, 7.96, 4.4], "La105": [8.88, 10.03, 6.86]}}, {"charge": "0", "unpaired_electrons": 0, "lowest_of_the_charges_tried_at_fermi_levels": "above 0.57 eV", "formation_energy_in_r2scan_ev": -3.93, "bonds_of_the_added_La": "O at 2.27, O at 2.34, O at 2.36, O at 2.36, O at 2.47, O at 2.48, O at 2.72, O at 2.98 Å", "other_minima": [{"uncorrected_energy_over_this_in_hse06_ev": 0.05, "unpaired_electrons": 0}], "unpaired_electrons_tried_in_either_method": [0], "starts": {"HSE06": 2, "r²SCAN": 8}, "largest_force_ev_per_angstrom": 0.008, "relaxed_positions_of_atoms_that_moved_over_0.15_angstrom": {"Ga1": [5.9, 8.42, 4.83], "Ga5": [5.77, 9.8, 7.41], "Ga6": [0.91, 9.74, 0.24], "Ga17": [5.2, 0.54, 9.87], "Ga19": [9.59, 4.21, 1.82], "Ga23": [0.81, 8.2, 8.6], "Ga25": [8.3, 9.97, 9.88], "Ga41": [3.8, 8.66, 9.98], "O42": [0.66, 0.01, 6.86], "O45": [7.58, 6.65, 9.03], "O50": [9.67, 3.11, 3.61], "O52": [3.82, 1.79, 10.02], "O53": [7.06, 0.72, 10.4], "O64": [10.01, 9.25, 8.93], "O67": [1.99, 9.01, 9.8], "O68": [0.59, 8.3, 1.51], "O69": [6.55, 0.41, 6.06], "O70": [4.49, 9.88, 8.71], "O72": [7.24, 9.52, 8.46], "O73": [8.33, 8.67, 0.68], "O79": [8.75, 1.77, 8.45], "O86": [7.44, 8.21, 5.81], "O92": [8.95, 0.74, 4.94], "O96": [10.07, 8.17, 5.83], "O99": [8.26, 5.68, 4.67], "La105": [8.88, 9.94, 6.82]}}, {"charge": "−1", "unpaired_electrons": 1, "carriers": "some spread over the cell", "bonds_of_the_added_La": "O at 2.28, O at 2.35, O at 2.36, O at 2.36, O at 2.46, O at 2.48, O at 2.71, O at 2.97 Å", "atoms_with_most_spin": [{"atom": "Ga10", "spin": 0.02, "from_the_added_atom_angstrom": 3.6, "bonds": "O at 1.85, O at 1.85, O at 1.86, O at 1.88 Å"}], "unpaired_electrons_tried_in_either_method": [1], "starts": {"HSE06": 2, "r²SCAN": 8}, "largest_force_ev_per_angstrom": 0.041, "relaxed_positions_of_atoms_that_moved_over_0.15_angstrom": {"Ga1": [5.91, 8.42, 4.83], "Ga5": [5.76, 9.8, 7.41], "Ga6": [0.91, 9.74, 0.24], "Ga17": [5.19, 0.55, 9.86], "Ga19": [9.59, 4.21, 1.82], "Ga23": [0.79, 8.2, 8.59], "Ga25": [8.29, 9.97, 9.89], "Ga35": [10.19, 1.09, 3.65], "Ga41": [3.79, 8.66, 9.97], "O42": [0.66, 0.0, 6.87], "O45": [7.57, 6.66, 9.03], "O50": [9.67, 3.12, 3.61], "O52": [3.82, 1.79, 10.02], "O53": [7.06, 0.73, 10.41], "O64": [9.99, 9.25, 8.93], "O67": [1.98, 9.02, 9.79], "O68": [0.59, 8.3, 1.51], "O69": [6.55, 0.41, 6.06], "O70": [4.48, 9.89, 8.71], "O72": [7.23, 9.53, 8.46], "O73": [8.32, 8.67, 0.68], "O79": [8.75, 1.77, 8.44], "O86": [7.44, 8.23, 5.81], "O92": [8.95, 0.75, 4.95], "O96": [10.06, 8.18, 5.83], "O99": [8.27, 5.69, 4.67], "La105": [8.88, 9.94, 6.82]}}]}